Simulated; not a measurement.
{"formula": "SrMnGaP", "space_group": "P4/nmm", "property": "orbital make-up of the electronic states", "method": {"name": "r²SCAN+rVV10, with Löwdin's projections of the states", "program": "our DFT code", "known_error": "In our tests on 61 crystals, our DFT code and VASP agreed within 0.05 eV on a centre and 1 point on a share nine times in ten, but another choice of orbitals often changes a share by 10 to 60% of itself, and typically moves a centre by 0.1 eV, or by 0.3 for an early metal's d and 0.7 for a metal's p."}, "notes": ["Our DFT code projects the states on free atoms' orbitals, made orthogonal by Löwdin's method, and our own script averages over energy, so counts and shares are approximate.", "A shell's centre is the mean energy of the middle 80% of its filled states, over all its element's atoms, and its marks are the means around their 10% and 90% points. Its count includes its share of the bonds, so a formally empty shell has one too.", "Energies are from the Fermi level, and states are counted down to −12 eV, or −17 for Ga 4s, Ga 4p and P 3p. A shell may have gaps between its marks, so its centre is a mean and needn't be a level. Weight in a distant band can pull a mark far out, and the centre too.", "Densities of states are of both spins, and are converged to about 5%, except beside narrow peaks and in dips. Those at the Fermi level are averaged over about 0.1 eV, so beside a steep edge they take in its tail.", "The rest of the states lies in shells that aren't named, such as most elements' outer s, or in no orbital, as between the atoms. Most metals' empty p shells aren't projected on, so their neighbours' counts and shares take in part of that weight.", "The empty d shell of Sr is projected on for the shares, and not for the counts.", "The d shell of Sr is wide enough to take in part of the neighbours' states, so its weight at the Fermi level can be too high.", "The remaining notes are on the crystal's structure and ground state.", "r²SCAN+rVV10 can give a metal moments that are too large, or that the real one lacks, and can choose the wrong order."], "values": {"filled_shells": {"Mn 3d": {"electrons_per_atom": 5.6, "centre_eV": -3.67, "lower_mark_eV": -5.4, "upper_mark_eV": -1.7}, "Ga 4s": {"electrons_per_atom": 1.3, "centre_eV": -5.78, "lower_mark_eV": -8.7, "upper_mark_eV": -2.0}, "Ga 4p": {"electrons_per_atom": 2.2, "centre_eV": -2.47, "lower_mark_eV": -7.0, "upper_mark_eV": -0.3}, "P 3p": {"electrons_per_atom": 4.5, "centre_eV": -3.95, "lower_mark_eV": -5.7, "upper_mark_eV": -1.8}}, "states_at_the_fermi_level_per_eV_per_atom": 0.43, "mean_states_per_eV_per_atom_in_ranges_from_the_fermi_level": {"−1.5 to 0 eV": 0.33, "−0.3 to 0 eV": 0.31, "0 to 0.3 eV": 0.73, "0 to 1.5 eV": 0.83}, "shares_at_the_fermi_level_percent": {"Mn 3d": 35, "Ga 4p": 31, "Sr 4d": 21, "Ga 4s": 3, "P 3p": 2, "the rest": 9}, "states_at_the_fermi_level_per_eV_per_atom_of_its_element": {"Sr 4d": 0.36, "Mn 3d": 0.6, "Ga 4s": 0.05, "Ga 4p": 0.54, "P 3p": 0.029}}, "structure": {"origin_choice": 2, "cell": {"a": 3.901, "c": 11.581}, "sites": [["Sr", "2c", 0.25, 0.25, 0.2569], ["Mn", "2a", 0.75, 0.25, 0], ["Ga", "2b", 0.75, 0.25, 0.5], ["P", "2c", 0.25, 0.25, 0.8762]], "relaxed_in": "r²SCAN+rVV10", "starting_structure": "a calculated one from the Alexandria database"}, "ground_state": {"method": "r²SCAN+rVV10", "program": "our DFT code", "energy_above_hull_meV_per_atom": 124, "magnetic_order": "antiferromagnetic"}, "notes_on_the_results": {"notes": ["Within 1.5 eV of the Fermi level the density of states, per eV and atom and averaged over about 0.1 eV, is highest (1.17) at +1.35 eV. Within 1.5 eV of the Fermi level it is lowest (0.12) at −0.55 eV."]}, "run_times": {"this_property": ["Our DFT code, r²SCAN+rVV10 single point with density of states, 2 runs (8 atoms, 243 k-points, 1,734-point k-mesh for the density of states, spin-polarised): 30 to 73 s each on 16 vCPUs.", "Of these, the runs added for the analysis of the shells (methods run: r²SCAN+rVV10) used 8.0 vCPU-minutes.", "Of these, the runs added for the analysis of the Fermi level (methods run: r²SCAN+rVV10) used 19 vCPU-minutes.", "A calculation may also rest on runs that weren't added for it."]}}